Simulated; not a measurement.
{"formula": "Cd3BeTe4", "space_group": "P-43m", "property": "point defect", "of": {"defect": "interstitial H"}, "method": {"name": "HSE06 supercell at one k-point, with the atoms held where r²SCAN+rVV10 left them after a search in PBEsol, and corrected for its size", "program": "VASP 6.6.1, with our DFT code for the band gap and the permittivities, and pydefect 0.10.1 for the correction", "known_error": "Hydrogen's levels were 0.09 eV from measured ones on average in eight semiconductors."}, "notes": ["Charges from +1 to −1 were calculated, in a supercell of 48 atoms whose images lie 10.9 Å apart. There, at one mean-value k-point, away from Γ, VASP relaxed ten defect structures with PBEsol, and then, with r²SCAN+rVV10, the best at each charge that the defect held. A relaxation stops, often at its first step in the second functional, once it is predicted to gain under 4 meV more in the first or 8 meV in the second, and that gain is counted. One that runs out of steps may have up to 50 meV left. The size correction (after Kumagai and Oba) uses a static permittivity of 10.2.", "Only its likeliest places were calculated, so a lower one may have been missed. Only the nearest neighbours are listed, so longer bonds may be left out.", "The remaining notes are on the crystal's structure and ground state.", "The gap in r²SCAN+rVV10 is typically 20 to 30% too narrow, by our tests.", "With spin–orbit coupling a gap in r²SCAN+rVV10 is usually too narrow, so it needn't be nearer the real one than the gap without."], "structure": {"cell": {"a": 6.294}, "sites": [["Cd", "3c", 0, 0.5, 0.5], ["Be", "1a", 0, 0, 0], ["Te", "4e", 0.2278, 0.2278, 0.2278]], "relaxed_in": "r²SCAN+rVV10", "starting_structure": "a calculated one, made by putting other elements into a structure from the Materials Project or the Crystallography Open Database and relaxing it with the learned potential PET-OMat"}, "values": {"host_band_gap_eV": 2.1, "stable_charges": [1, -1], "transition_levels": [{"charges": "+1/-1", "above_valence_band_eV": 1.01, "below_conduction_band_eV": 1.08}]}, "ground_state": {"method": "r²SCAN+rVV10", "program": "our DFT code", "energy_above_hull_meV_per_atom": 30, "magnetic_order": "none"}, "notes_on_the_results": {"notes": ["VASP then ran HSE06 on four of the defect's structures and on the perfect cell, with the atoms held. Those are the states that were stable in r²SCAN or might become so, and the hybrid hasn't tested any other charge. The valence-band top is the perfect cell's highest level, moved by r²SCAN's step from its k-point to the true top, and the gap of 2.1 eV is HSE06's by our DFT code. These values leave out spin–orbit coupling, which narrows the ground state's gap by 0.26 eV.", "As the Fermi level rises through the gap, the defect's charge goes from +1 to −1. (+1/−1) lies 1.01 eV above the valence-band top and 1.08 eV below the conduction-band bottom. It takes more than one electron at once (negative U), and there the charge 0 lies 0.36 eV higher.", "Counting from the valence-band top, the study from r²SCAN+rVV10's energies, in the same gap, has (+1/−1) at 0.87 eV.", "At a charge of +1, it has 1 Te at 1.70 Å. At a charge of −1, it has 1 Be at 1.40 Å, and one Be atom has moved 1.4 Å towards it."]}, "run_times": {"this_property": ["Our DFT code, r²SCAN single point, 2 runs (8 atoms): 6 s (54 k-points) and 12 s (256 k-points) on 4 vCPUs (AMD EPYC).", "Our DFT code, r²SCAN single point with band energies, 2 runs (8 atoms, 54 k-points): 6 s (bands at 8 k-points) and 7 s (bands at 19 k-points) on 4 vCPUs (AMD EPYC).", "Our DFT code, HSE06 single point with band energies (8 atoms, 54 k-points, bands at 2 k-points): 37 s on 16 vCPUs (AMD EPYC).", "Our DFT code, r²SCAN single point with band energies (8 atoms, 5×5×5 k-mesh, bands at 4 k-points): 9 s on 4 vCPUs (AMD EPYC).", "Our DFT code, r²SCAN DFPT Γ-point phonons, permittivity and Born charges with their ground state (8 atoms, 54 k-points, 6×6×6 k-mesh for the density and further k-points of its own for the field's response): 1.8 min on 4 vCPUs (AMD EPYC).", "pydefect, finite-size charge corrections, 15 runs: 2 to 4 s each on 4 vCPUs (AMD EPYC), summing to 45 s.", "Its runs, timed or not, include those on the perfect crystal, and the semilocal search for the defect's structures."]}}